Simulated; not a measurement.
{"material": "amorphous Si₈₂Zr₁₈ oxynitride with 67% N", "family": "silicate glasses and oxynitrides", "design": {"base": "Si", "second": "Zr", "second_percent": 18, "third": null, "third_percent": 0, "fourth": null, "fourth_percent": 0, "nitrogen": 67}, "nominal_atomic_percent": {"N": 40.18, "O": 19.79, "Si": 32.82, "Zr": 7.21}, "method": "One cell of this glass, which learned potentials quenched from the melt and DFT then relaxed. One cell's values scatter about the glass's. Springs kept the hot anions from pairing. So fast a quench leaves more disorder than a real glass has, and the composition may really crystallise or unmix. VASP then calculated the cells in r²SCAN+rVV10 at one k-point, without spin. A learned potential proposes how the ions follow a strain or a field, and directions in which it slides are pinned. That can leave one cell's modulus a fifth too high. The moduli are Voigt's averages, an upper bound. Neighbours are counted within 1.32 times the cation's usual distance to its three nearest anions, and their means are over the cations. The mean bond length averages each kind of bond's median. The formation energy is from the elements' crystals and molecules, with no correction. The electrons' responses are plain r²SCAN's. The spectrum is of independent electrons on a finer mesh, with the empty bands raised by HSE06's shift. Tauc's line is fitted where α is 30,000 to 200,000 per cm, and no gap is given where it ends well below the cells' lowest transitions. The index is at 633 nm, from ε∞ in a finite field, with that spectrum's dispersion.", "check_against_measurements": {"summary": "Against measurements on dense films and bulk glasses of oxides and oxynitrides, this method's mean error, and its root-mean-square error in a change, were: density 1% low and 5% (45 cases); Young's modulus 18% low and 21% (29 cases); index 1% high and 3% (34 cases); dielectric constant κ 3% low and 37% (76 cases); Tauc gap 13% low and 23% (31 cases, and 1 with no value). Over amorphous materials of all sorts, they were 1% high and 2% for 50 bond lengths, and 1% high and 13% for 53 coordination numbers. No formation energy or thermal conductivity was compared.", "properties": {"density": {"bar": "met", "least_change_taken_as_resolved": "12%"}, "Young's modulus": {"bar": "missed, with an error in a change of 21% (23% among films), against a bar of 11% and 64% for predicting no change", "least_change_taken_as_resolved": "26%"}, "refractive index": {"bar": "missed, with an error in a change of 4.1% among films, against a bar of 3.5% and 19% for predicting no change", "least_change_taken_as_resolved": "7%"}, "dielectric constant κ": {"bar": "missed, with an error in a change of 37% (45% among films), against a bar of 15% and 90% for predicting no change", "least_change_taken_as_resolved": "45%"}, "Tauc gap": {"bar": "missed, with an error in a change of 23%, against a bar of 9% and 39% for predicting no change", "least_change_taken_as_resolved": "26%"}, "mean bond length": {"bar": "missed, with an error in a change of 2.7% among films, against a bar of 2% and 22% for predicting no change", "least_change_taken_as_resolved": "4%"}, "mean coordination number": {"bar": "missed, with an error in a change of 13% (15% among films), against a bar of 10% and 69% for predicting no change", "least_change_taken_as_resolved": "17%"}}}, "atoms_in_the_cell": {"N": 40, "O": 20, "Si": 33, "Zr": 7}, "density_g_per_cm3": 3.45, "youngs_modulus_gpa": 174.589, "mean_coordination": 4.225, "mean_bond_length_angstrom": 1.806, "formation_energy_ev_per_atom": -1.754, "static_dielectric_constant": 10.388, "refractive_index": 2.036, "tauc_gap_ev": 3.503, "bulk_modulus_gpa": 133.256, "shear_modulus_gpa": 68.112, "electronic_dielectric_constant": 3.995, "hse06_gap_between_levels_at_gamma_ev": 3.458, "failures": [], "structure_from_the_learned_potential": {"cubic_cell_side_angstrom": 10.58, "positions_angstrom": {"N": [[10.229, 8.93, 0.067], [3.011, 2.819, 2.911], [1.834, 0.631, 1.96], [2.586, 7.169, 9.19], [9.657, 5.489, 2.474], [8.048, 7.656, 3.66], [9.889, 0.205, 8.507], [5.782, 6.806, 5.339], [7.191, 8.909, 0.187], [8.052, 2.584, 8.17], [1.52, 4.924, 3.804], [5.494, 8.584, 2.364], [2.966, 8.819, 4.976], [0.719, 7.612, 3.53], [0.401, 7.041, 7.657], [9.651, 4.741, 7.624], [4.379, 4.586, 4.445], [6.561, 9.207, 6.417], [1.774, 4.597, 8.381], [7.182, 4.874, 3.705], [3.785, 9.701, 7.504], [7.937, 2.25, 2.118], [7.412, 6.529, 1.233], [4.363, 4.885, 9.515], [2.1, 0.932, 4.882], [9.604, 0.046, 3.063], [1.79, 10.314, 9.862], [8.035, 6.939, 7.114], [10.106, 1.196, 6.216], [6.236, 0.385, 8.546], [9.032, 3.769, 10.562], [0.379, 2.335, 3.441], [4.809, 0.454, 5.685], [5.109, 7.028, 0.073], [5.746, 2.509, 3.742], [2.704, 8.692, 1.97], [4.229, 0.287, 3.152], [0.175, 6.147, 10.432], [9.415, 9.105, 6.137], [1.447, 9.803, 7.025]], "O": [[6.934, 0.114, 3.83], [8.224, 2.249, 4.494], [3.057, 2.16, 10.54], [8.131, 9.044, 8.613], [3.336, 6.732, 3.467], [0.92, 3.901, 1.329], [2.591, 1.543, 7.902], [6.404, 4.764, 6.456], [8.034, 0.796, 10.413], [2.639, 6.128, 5.955], [5.134, 2.718, 8.002], [5.132, 6.905, 7.914], [5.126, 4.215, 1.796], [0.965, 3.344, 6.003], [6.554, 2.775, 10.255], [0.093, 2.617, 8.451], [7.424, 5.291, 9.149], [10.354, 1.114, 0.626], [4.115, 10.398, 0.563], [9.941, 6.076, 5.217]], "Si": [[9.503, 1.719, 7.79], [3.12, 10.337, 5.736], [7.288, 10.135, 9.63], [8.265, 1.036, 3.359], [2.44, 10.57, 8.208], [2.77, 1.167, 3.294], [1.158, 6.085, 8.913], [2.715, 0.685, 0.452], [0.561, 3.849, 7.507], [4.249, 6.544, 9.312], [6.215, 7.827, 1.03], [7.313, 3.185, 3.478], [10.573, 10.502, 10.053], [0.688, 1.937, 5.177], [5.426, 10.248, 7.129], [2.991, 5.546, 4.503], [6.44, 2.116, 8.654], [10.411, 10.224, 6.931], [8.557, 4.16, 8.838], [4.524, 3.532, 3.115], [8.03, 2.35, 0.43], [8.013, 8.646, 6.997], [4.195, 9.577, 1.989], [10.205, 4.802, 0.884], [5.465, 0.901, 4.171], [1.462, 3.547, 2.831], [0.181, 5.968, 3.774], [0.203, 1.028, 2.241], [2.41, 8.063, 3.542], [6.358, 6.36, 6.934], [9.645, 6.268, 6.843], [5.914, 5.177, 4.91], [8.053, 6.135, 2.788]], "Zr": [[2.399, 7.828, 6.932], [3.363, 3.221, 8.882], [8.734, 7.579, 10.141], [6.213, 8.46, 4.345], [9.67, 8.772, 4.077], [5.958, 5.002, 0.173], [1.545, 8.1, 0.346]]}}, "structure_relaxed_by_dft": {"cubic_cell_side_angstrom": 10.559, "positions_angstrom": {"N": [[10.204, 8.893, 0.065], [3.007, 2.815, 2.886], [1.827, 0.63, 1.942], [2.563, 7.149, 9.197], [9.632, 5.463, 2.468], [8.013, 7.635, 3.645], [9.894, 0.201, 8.469], [5.768, 6.793, 5.34], [7.165, 8.875, 0.166], [8.039, 2.584, 8.143], [1.519, 4.915, 3.793], [5.494, 8.569, 2.376], [2.934, 8.791, 4.975], [0.712, 7.588, 3.493], [0.403, 7.049, 7.639], [9.636, 4.745, 7.604], [4.364, 4.559, 4.458], [6.561, 9.213, 6.403], [1.774, 4.596, 8.352], [7.165, 4.864, 3.712], [3.794, 9.633, 7.544], [7.912, 2.248, 2.121], [7.396, 6.511, 1.226], [4.344, 4.868, 9.534], [2.07, 0.941, 4.852], [9.587, 0.048, 3.051], [1.784, 10.28, 9.844], [8.021, 6.944, 7.105], [10.083, 1.195, 6.182], [6.219, 0.391, 8.53], [9.006, 3.763, 10.543], [0.368, 2.345, 3.41], [4.757, 0.442, 5.7], [5.073, 7.011, 0.104], [5.728, 2.496, 3.766], [2.7, 8.676, 1.965], [4.221, 0.285, 3.154], [0.146, 6.134, 10.399], [9.419, 9.073, 6.101], [1.485, 9.814, 6.977]], "O": [[6.921, 0.111, 3.858], [8.211, 2.245, 4.502], [3.062, 2.153, 10.502], [8.135, 9.044, 8.593], [3.332, 6.711, 3.463], [0.933, 3.91, 1.299], [2.613, 1.526, 7.868], [6.4, 4.756, 6.464], [8.023, 0.791, 10.394], [2.64, 6.116, 5.959], [5.135, 2.731, 7.956], [5.116, 6.886, 7.918], [5.16, 4.189, 1.808], [0.962, 3.348, 5.977], [6.54, 2.764, 10.222], [0.089, 2.62, 8.429], [7.433, 5.312, 9.135], [10.329, 1.117, 0.608], [4.121, 10.38, 0.56], [9.915, 6.07, 5.199]], "Si": [[9.485, 1.713, 7.757], [3.04, 10.32, 5.743], [7.263, 10.118, 9.613], [8.251, 1.032, 3.361], [2.459, 10.536, 8.211], [2.76, 1.167, 3.277], [1.137, 6.07, 8.895], [2.712, 0.68, 0.445], [0.564, 3.849, 7.482], [4.227, 6.53, 9.321], [6.2, 7.808, 1.034], [7.289, 3.176, 3.487], [10.544, 10.47, 10.027], [0.669, 1.952, 5.139], [5.403, 10.221, 7.125], [2.985, 5.525, 4.503], [6.431, 2.117, 8.62], [10.408, 10.208, 6.888], [8.547, 4.156, 8.817], [4.518, 3.517, 3.116], [8.016, 2.344, 0.434], [8.016, 8.649, 6.975], [4.194, 9.558, 1.99], [10.176, 4.796, 0.876], [5.438, 0.894, 4.199], [1.464, 3.549, 2.803], [0.174, 5.948, 3.759], [0.2, 1.033, 2.222], [2.406, 8.042, 3.531], [6.351, 6.355, 6.936], [9.627, 6.273, 6.826], [5.894, 5.161, 4.92], [8.03, 6.109, 2.782]], "Zr": [[2.431, 7.806, 6.94], [3.365, 3.218, 8.848], [8.71, 7.554, 10.081], [6.203, 8.455, 4.35], [9.639, 8.738, 4.03], [5.963, 4.988, 0.185], [1.548, 8.067, 0.357]]}}, "run_times": ["melt and quench on the learned potential PET-MAD-S 1.6 (with VASP's single points, to correct its pressure), 4 runs (100 to 102 atoms): 2,993 to 6,487 s each on 4 vCPUs (AMD EPYC, Intel Xeon).", "r²SCAN+rVV10 relaxation in VASP, 6 runs (100 to 102 atoms): 224 to 587 s each on 16 vCPUs (AMD EPYC).", "r²SCAN response to a field in VASP, 4 runs (100 atoms): 711 to 1,674 s each on 16 vCPUs (AMD EPYC, Intel Xeon).", "r²SCAN+rVV10 force constants in VASP, 4 runs (100 atoms): 328 to 978 s each on 16 vCPUs (AMD EPYC, Intel Xeon).", "r²SCAN+rVV10 elastic constants in VASP, 6 runs (100 to 102 atoms): 533 to 811 s each on 16 vCPUs (AMD EPYC, Intel Xeon).", "HSE06 levels in VASP, 4 runs (100 atoms): 113 to 219 s each on 16 vCPUs (AMD EPYC, Intel Xeon).", "r²SCAN optical spectrum in VASP, 4 runs (100 atoms): 500 to 740 s each on 16 vCPUs (AMD EPYC).", "melt and quench on the learned potential PET-MAD-S 1.6, 2 runs (100 atoms): 6,838 to 6,842 s each on 4 vCPUs (AMD EPYC)."]}